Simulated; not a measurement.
{"formula": "InAl4Te7", "space_group": "Pmn2_1", "property": "Bader charges", "method": {"name": "r²SCAN+rVV10, with Bader's analysis of the density", "program": "our DFT code", "known_error": "In our tests on over 100 crystals, our DFT code's and VASP's mean charges of an element differed by 0.01 e in the median, and by about 0.3 e at most, in perchlorates, where our DFT code's match a calculation with all the electrons."}, "notes": ["Sites are numbered by element in the order of the structure's list, and are given only where an element's atoms differ by 0.05 e or more.", "A Bader charge is not an oxidation state: in a salt it's usually smaller, and in an alloy it also counts how the atoms share the space.", "Our own script averages the atoms' charges, and gives any maximum of the density on a bond between two like atoms of a non-metal or metalloid to those atoms.", "The values leave out spin–orbit coupling.", "The remaining notes are on the crystal's structure and ground state.", "The ground state's band edges weren't searched for again with spin–orbit coupling, so its gap with that may be too wide. The ground state's two gaps alone don't show whether spin–orbit coupling has inverted the bands.", "r²SCAN+rVV10 can choose the wrong magnetic order, or give one to a crystal that really has none."], "caution": "The crystal's structure or ground state is in some doubt; see the notes after the results.", "structure": {"cell": {"a": 17.012, "b": 7.005, "c": 6.856}, "sites": [["In", "2a", 0, 0.0705, 0], ["Al", "4b", 0.1223, 0.6456, 0.1707], ["Al", "4b", 0.2486, 0.8411, 0.6809], ["Te", "2a", 0, 0.8104, 0.3351], ["Te", "4b", 0.1129, 0.7152, 0.7991], ["Te", "4b", 0.1159, 0.2927, 0.2911], ["Te", "4b", 0.2438, 0.2039, 0.7931]], "relaxed_in": "r²SCAN+rVV10", "starting_structure": "a calculated one from the Alexandria database"}, "values": {"mean_charges_e": {"In": 0.65, "Al": 1.98, "Te": -1.23}, "charges_of_unlike_sites_e": {"Te1": -1.13, "Te2": -1.2, "Te3": -1.18, "Te4": -1.35}, "mean_basin_volumes_Å3": {"In": 33.3, "Al": 8.5, "Te": 48.0}}, "ground_state": {"method": "r²SCAN+rVV10", "program": "our DFT code", "energy_above_hull_meV_per_atom": 72, "magnetic_order": "antiferromagnetic"}, "notes_on_the_results": {"notes": ["The remaining notes are on the crystal's structure and ground state.", "In r²SCAN+rVV10, a gap as narrow as this crystal's is often half the real one, or less."]}, "run_times": {"this_property": ["Our DFT code, r²SCAN+rVV10 single point with Bader charges (48 atoms, 32 k-points, spin-polarised): 7.5 min on 16 vCPUs (AMD EPYC)."]}}